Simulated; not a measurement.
{"material": "P4₂/mnm Ti₂N(210) on Fm-3m PaAs(100)", "family": "joints between two conductors", "design": {"substrate": "PaAs", "film": "Ti2N", "fit": 1}, "method": "One abrupt interface between two stoichiometric slabs in vacuum, at 0 K, with the film strained to the substrate. Indices are on the axes of each space group's standard setting. Each crystal was relaxed beforehand in r²SCAN+rVV10 in VASP. The learned potential PET-MAD ranked its faces and endings, and with D3 chose the arrangement, and but for magnetic metals and some other magnets set the film's thinning and inner displacements and each slab's far face, which DFT holds as they are. r²SCAN+rVV10 in our DFT code (PAW, 480 eV, dipole correction) relaxed up to 6 Å on each side of the interface, and the same atoms of each slab alone, for up to three pairs of endings. The values are those of the pair with the highest work of separation less the cost of its two cuts, which is the potential's less what the bare slabs gain in DFT.", "check_against_measurements": {"summary": "The works were compared with published values for 30 pairs. The 6 pairs of solid elements, whose values rest on estimated surface energies, were 0.27 J/m² off (root mean square), but the 24 of a metal on a carbide, nitride or boride, mostly measured as liquid drops and then raised by 28% (the median by which the solid metals' calculated surface energies exceed their liquids' measured surface tensions), were 1.3 J/m² too high on average, and their differences hardly beat predicting none (1.15 against 1.26 J/m²). The work functions of 41 faces, nearly all of elements, were 0.31 eV off, and 0.11 eV too low on average. Works between other compounds, and the distance, are unchecked. About a fifth of the library was added after this comparison: most of its magnets, ordered alloys and semimetals, every crystal of over 24 atoms, and those with Pr, Nd or a noble gas.", "properties": {"work of separation": {"bar": "missed, with an error in a change of 1.18 J/m², against a bar of 0.45 and 1.44 for predicting no change", "least_change_taken_as_resolved": "1.45 J/m²"}, "contact potential": {"bar": "missed, with an error in a change of 0.41 eV, against a bar of 0.30 and 0.82 for predicting no change", "least_change_taken_as_resolved": "0.45 eV"}}}, "warnings": ["Nothing tests how far the two crystals would react in time, or whether this interface could be grown. Other faces, endings or oxygen contents can give very different values."], "substrate": {"formula": "PaAs", "space_group": "Fm-3m", "lattice_lengths_A": [5.767, 5.767, 5.767], "face": "(100)", "cells_in_the_ending": 1, "outer_planes_before_relaxing": "PaAs, PaAs at 2.9 Å", "on_the_relaxed_bare_face": "each element's outermost atom lies at a depth of 0.0 Å for As and 0.4 Å for Pa", "bare_work_function_eV": 3.29}, "film": {"formula": "Ti2N", "space_group": "P4_2/mnm", "lattice_lengths_A": [4.933, 4.933, 3.024], "face": "(210)", "cells_in_the_ending": 1, "outer_planes_before_relaxing": "Ti₂, TiN at 0.6 Å, Ti at 0.9 Å, N at 1.6 Å", "on_the_relaxed_bare_face": "each element's outermost atom lies at a depth of 0.0 Å for Ti and 0.1 Å for N", "note": "The lattice lengths are the unstrained crystal's, and the bare levels the strained film's.", "bare_work_function_eV": 3.95}, "fit": "2 cells of Ti₂N(210) on 4 of PaAs(100), with [001] along [001], in 66.5 Å² and 104 atoms; the film is strained by +4.6% and −4.6% in the plane and −0.5% along its normal", "values": {"work_of_separation_J_per_m2": 2.71, "shortest_distance_across_A": 2.59, "contact_potential_eV": 0.66}, "standard_errors": {}, "definitions": {"work_of_separation_J_per_m2": "The energy to part the interface into two relaxed slabs, with the film still strained.", "shortest_distance_across_A": "The shortest distance between an atom of the substrate and one of the film.", "contact_potential_eV": "The film's work function less the substrate's, on the bare faces that join."}, "search": ["the learned potential PET-MAD, with D3's dispersion, relaxed 32 placings of 2 pairs of endings, and has a work of separation of 3.07 J/m² for this one", "PaAs ends, before relaxing and in one cell of its face, in PaAs, PaAs at 2.9 Å", "Ti₂N ends, before relaxing and in one cell of its face, in Ti₂, TiN at 0.6 Å, Ti at 0.9 Å, N at 1.6 Å"], "other_endings": ["in the same DFT with Ti₂N ending in N, Ti₂ at 0.8 Å, TiN at 1.2 Å, Ti at 1.6 Å, which ranks 0.38 J/m² behind: contact potential +0.57 eV and work of separation 2.31 J/m², with a bare work function of 3.85 eV for Ti₂N and N–Pa nearest across (its joined cell's furthest atom, of Ti, moved 0.48 Å)"], "bonding": "shortest distance across 2.59 Å (Ti–As, the film's atom first); contacts within 1.17 times their covalent radii and 0.7 Å of both atoms' shortest: Ti–As 18.0 per nm² at 2.59–3.22 Å, N–Pa 3.0 per nm² at 2.74–2.75 Å, Ti–Pa 18.0 per nm² at 2.82–3.50 Å", "structure": {"cell_A": [[4.078, 4.078, 0.0], [-8.156, 8.156, 0.0], [0.0, 0.0, 36.0]], "symbols": "Pa As Pa As Pa As Pa As Pa As Pa As Pa As Pa As Pa As Pa As Pa As Pa As Pa As Pa As Pa As Pa As N Ti Ti N Ti Ti N Ti Ti N Ti Ti N Ti Ti N Ti Ti N Ti Ti N Ti Ti N Ti Ti N Ti Ti N Ti Ti N Ti Ti N Ti Ti N Ti Ti N Ti Ti N Ti Ti N Ti Ti N Ti Ti N Ti Ti N Ti Ti N Ti Ti N Ti Ti N Ti Ti N Ti Ti", "substrate_atoms": 32, "positions_from_the_learned_potential_A": [[-2.03, 6.09, 6.87], [0.0, 8.13, 6.5], [-4.07, 4.08, 9.5], [-2.03, 6.12, 9.61], [-2.05, 6.14, 12.52], [-4.07, 4.09, 12.3], [-4.1, 4.1, 15.09], [-2.1, 6.18, 15.58], [-2.03, 10.17, 6.87], [-4.07, 8.13, 6.5], [-4.07, 8.16, 9.5], [-6.11, 6.12, 9.61], [-6.1, 6.12, 12.55], [-4.08, 8.17, 12.33], [-4.08, 8.17, 15.15], [-6.09, 6.11, 16.02], [-6.11, 10.17, 6.87], [-4.07, 12.2, 6.5], [-8.15, 8.16, 9.5], [-6.11, 10.2, 9.61], [-6.11, 10.2, 12.51], [-8.14, 8.15, 12.27], [-8.13, 8.15, 15.03], [2.05, 2.05, 15.6], [2.05, 6.09, 6.87], [0.0, 4.05, 6.5], [0.01, 4.08, 9.5], [-2.03, 2.04, 9.61], [-2.03, 2.03, 12.38], [-0.01, 4.1, 12.42], [0.02, 4.05, 15.29], [2.05, 6.1, 15.15], [-8.0, 8.02, 29.5], [-1.15, 1.17, 28.97], [-1.84, 7.98, 28.84], [0.95, 5.19, 28.71], [-4.4, 10.54, 28.58], [-3.07, 3.09, 28.13], [-4.57, 4.59, 27.6], [-6.01, 6.03, 26.93], [1.5, 4.64, 26.69], [-3.94, 10.08, 26.5], [-1.2, 7.34, 26.21], [-7.95, 7.97, 25.92], [-1.26, 1.28, 25.35], [-2.72, 2.74, 24.85], [-3.33, 9.46, 24.56], [-0.6, 6.74, 24.3], [2.07, 4.07, 24.01], [-4.62, 4.64, 23.7], [-6.11, 6.13, 23.2], [-7.59, 7.62, 22.7], [-0.03, 6.17, 22.39], [2.69, 3.45, 22.13], [-2.74, 8.88, 21.83], [-1.34, 1.36, 21.62], [-2.81, 2.83, 21.06], [-4.25, 4.27, 20.29], [-4.94, 11.08, 20.19], [-2.18, 8.31, 19.85], [0.65, 5.5, 19.77], [-6.24, 6.25, 19.51], [-7.68, 7.69, 18.85], [-1.0, 1.02, 18.12], [-1.85, 7.99, 17.78], [1.0, 5.05, 17.76], [-4.26, 10.42, 17.53], [-2.93, 2.95, 17.46], [-5.96, 10.06, 29.5], [0.89, 3.21, 28.97], [-3.88, 5.94, 28.84], [-1.09, 3.15, 28.71], [-6.44, 8.5, 28.58], [-1.03, 5.12, 28.13], [-2.53, 6.63, 27.6], [-3.97, 8.07, 26.93], [-0.54, 2.6, 26.69], [-5.98, 8.04, 26.5], [-3.24, 5.3, 26.21], [-5.91, 10.01, 25.92], [0.78, 3.32, 25.35], [-0.69, 4.78, 24.85], [-5.37, 7.43, 24.56], [-2.64, 4.7, 24.3], [0.03, 2.03, 24.01], [-2.58, 6.68, 23.7], [-4.07, 8.17, 23.2], [-5.55, 9.65, 22.7], [-2.07, 4.13, 22.38], [0.65, 1.42, 22.13], [-4.78, 6.84, 21.83], [0.7, 3.4, 21.61], [-0.76, 4.86, 21.06], [-2.21, 6.3, 20.3], [-6.98, 9.04, 20.19], [-4.21, 6.27, 19.86], [-1.4, 3.45, 19.77], [-4.2, 8.3, 19.43], [-5.65, 9.75, 18.82], [1.04, 3.06, 18.26], [-3.9, 5.94, 17.78], [-0.95, 3.1, 17.75], [-6.32, 8.35, 17.53], [-1.05, 5.16, 17.68]], "relaxed_positions_A": [[-2.03, 6.09, 6.87], [0.0, 8.13, 6.5], [-4.07, 4.08, 9.5], [-2.03, 6.12, 9.61], [-2.04, 6.13, 12.55], [-4.06, 4.07, 12.32], [-4.12, 4.14, 15.14], [-2.1, 6.2, 15.57], [-2.03, 10.17, 6.87], [-4.07, 8.13, 6.5], [-4.07, 8.16, 9.5], [-6.11, 6.12, 9.61], [-6.1, 6.12, 12.54], [-4.07, 8.16, 12.36], [-4.08, 8.18, 15.21], [-6.09, 6.11, 16.04], [-6.11, 10.17, 6.87], [-4.07, 12.2, 6.5], [-8.15, 8.16, 9.5], [-6.11, 10.2, 9.61], [-6.1, 10.19, 12.54], [-8.14, 8.16, 12.29], [-8.09, 8.11, 15.08], [2.06, 2.03, 15.59], [2.05, 6.09, 6.87], [0.0, 4.05, 6.5], [0.01, 4.08, 9.5], [-2.03, 2.04, 9.61], [-2.03, 2.04, 12.39], [0.0, 4.09, 12.44], [0.01, 4.07, 15.39], [2.07, 6.1, 15.18], [-7.98, 8.0, 29.56], [-1.13, 1.15, 29.03], [-1.82, 7.96, 28.9], [0.97, 5.17, 28.77], [-4.38, 10.52, 28.64], [-3.05, 3.06, 28.19], [-4.55, 4.57, 27.65], [-5.99, 6.01, 26.99], [1.52, 4.61, 26.75], [-3.92, 10.06, 26.56], [-1.18, 7.32, 26.27], [-7.93, 7.95, 25.98], [-1.24, 1.26, 25.41], [-2.71, 2.72, 24.91], [-3.31, 9.44, 24.62], [-0.58, 6.72, 24.36], [2.09, 4.04, 24.07], [-4.61, 4.62, 23.76], [-6.09, 6.11, 23.26], [-7.57, 7.59, 22.76], [-0.03, 6.16, 22.43], [2.71, 3.43, 22.18], [-2.72, 8.86, 21.89], [-1.34, 1.35, 21.7], [-2.8, 2.81, 21.09], [-4.26, 4.27, 20.34], [-4.96, 11.09, 20.21], [-2.18, 8.3, 19.92], [0.66, 5.48, 19.8], [-6.24, 6.26, 19.57], [-7.68, 7.7, 18.9], [-1.02, 1.04, 18.08], [-1.83, 8.0, 17.88], [0.98, 5.06, 17.77], [-4.25, 10.42, 17.59], [-2.96, 2.98, 17.5], [-5.94, 10.04, 29.56], [0.91, 3.19, 29.03], [-3.86, 5.92, 28.9], [-1.07, 3.13, 28.77], [-6.42, 8.48, 28.64], [-1.01, 5.1, 28.19], [-2.51, 6.61, 27.65], [-3.95, 8.05, 26.99], [-0.52, 2.57, 26.75], [-5.96, 8.02, 26.56], [-3.22, 5.28, 26.27], [-5.89, 9.98, 25.98], [0.8, 3.3, 25.41], [-0.67, 4.76, 24.91], [-5.35, 7.4, 24.62], [-2.62, 4.68, 24.36], [0.05, 2.01, 24.07], [-2.57, 6.66, 23.76], [-4.05, 8.15, 23.26], [-5.53, 9.63, 22.76], [-2.06, 4.12, 22.43], [0.67, 1.39, 22.18], [-4.76, 6.82, 21.89], [0.71, 3.39, 21.68], [-0.75, 4.85, 21.1], [-2.22, 6.32, 20.35], [-6.99, 9.05, 20.21], [-4.21, 6.27, 19.92], [-1.39, 3.43, 19.8], [-4.2, 8.3, 19.49], [-5.65, 9.75, 18.86], [1.04, 3.05, 18.22], [-3.9, 5.93, 17.88], [-0.96, 3.11, 17.77], [-6.32, 8.35, 17.59], [-1.09, 5.19, 17.73]], "largest_force_eV_per_A": 0.056}, "run_times": ["structure search with the learned potential PET-MAD and D3 (104 atoms): 122 s on 16 vCPUs (Intel Xeon).", "r²SCAN+rVV10 relaxation of a slab in our DFT code, 4 runs (32 to 104 atoms): 444 to 4,088 s each on 16 vCPUs (Intel Xeon).", "r²SCAN+rVV10 single point of a slab in our DFT code, 3 runs (32 to 104 atoms): 182 to 4,611 s each on 16 vCPUs (AMD EPYC, Intel Xeon).", "r²SCAN+rVV10 relaxation of a slab in our DFT code, 2 runs (72 atoms): 278 to 341 s each on 16 vCPUs (Intel Xeon).", "r²SCAN+rVV10 single point of a slab in our DFT code, 2 runs (72 atoms): 128 to 134 s each on 16 vCPUs (Intel Xeon)."]}